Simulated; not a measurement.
{"formula": "K2PdBr4F2", "space_group": "C2/m", "property": "electric field gradients and quadrupole couplings", "method": {"name": "r²SCAN+rVV10", "program": "our DFT code", "known_error": "In our tests on 74 crystals, 83 quadrupole couplings of various elements lay typically 10% from the measured ones, and within 25% four times in five, though small ones can be far off."}, "notes": ["The gradients are for atoms at rest. Vzz is the tensor's principal value of largest size. A coupling is the size of eQVzz/h, for the isotope's tabulated quadrupole moment Q (Stone, IAEA, INDC(NDS)-0833, 2021)."], "caution": "The crystal's structure or ground state is in some doubt; see the notes after the results.", "structure": {"cell": {"a": 11.47, "b": 7.066, "c": 7.037, "beta": 127.31}, "sites": [["K", "4i", 0.2504, 0, 0.8117], ["Pd", "2a", 0, 0, 0], ["Br", "8j", 0.036, 0.2464, 0.2799], ["F", "4i", 0.208, 0, 0.1438]], "relaxed_in": "r²SCAN+rVV10", "starting_structure": "a calculated one, made by putting other elements into a structure from the Materials Project or the Crystallography Open Database and relaxing it with the learned potential PET-OMat"}, "values": {"sites": {"K": {"Vzz_1e21_V_per_m2": -1.34, "asymmetry": 0.53, "isotope": "39K", "quadrupole_coupling_size_MHz": 1.95, "highest_NQR_line_MHz": 1.02}, "Pd": {"Vzz_1e21_V_per_m2": null}, "Br": {"Vzz_1e21_V_per_m2": 53.7, "asymmetry": 0.01, "Vzz_axis": "towards a neighbouring Pd", "isotope": "79Br", "quadrupole_coupling_size_MHz": 401, "highest_NQR_line_MHz": 201}, "F": {"Vzz_1e21_V_per_m2": 21.5, "asymmetry": 0.01}}}, "ground_state": {"method": "r²SCAN+rVV10", "program": "our DFT code", "energy_above_hull_meV_per_atom": 49, "magnetic_order": "none"}, "repeats": [{"of": "a calculation of field gradients", "report": ["Where the record gives no value, any figure that this repeat has for it isn't a value either.", "Electric field gradients at Br, by VASP in r²SCAN+rVV10, for the crystal at rest. Vzz is the tensor's principal value of largest size, in 10²¹ V/m², and η its asymmetry. C_Q is the size of eQVzz/h, for ⁷⁹Br, which has spin 3/2 and Q = +308.7 mb. Every atom is held where it was in our DFT code's calculation of the field gradients.", "Br: Vzz = +52.6 towards a neighbouring Pd and η = 0.01, so ⁷⁹Br has C_Q = 393 MHz and its NQR line at 196 MHz.", "Among this site's atoms, Vzz lies along 2 different directions.", "Vzz at other sites: K −1.31, Pd +0.42, F +22.0. Vzz at Pd is unsure, since it's what is left of large parts that cancel, on which our codes have disagreed.", "In our tests in r²SCAN, gradients of over 10²¹ V/m² differed between the two codes by 2.5% in the median, and by 14% or more at one site in ten.", "The number of sites follows from the structure, which the repeat holds, so it isn't checked."]}], "notes_on_the_results": {"notes": ["In 10²¹ V/m², Vzz comes out as +1.23 (asymmetry 0.23) at Pd. That isn't given as a value, since it's what is left of large parts that cancel, on which our codes have disagreed.", "Among the atoms of Br, Vzz lies along 2 different directions.", "By Löwdin's projections, Br's p orbital along the axis of Vzz holds 1.48 electrons, and the two across it 1.95 each on average. These counts move charge from anions to cations, so they compare only between sites with like neighbours, and to about 0.03 electron. In our tests such counts followed large changes of a gradient, but not always those of about 10%.", "The remaining notes are on the crystal's structure and ground state.", "In our tests on compounds of Rh, Ir, Pd, Pt or Au with oxygen or a halogen, so narrow a gap in r²SCAN+rVV10 was typically 45 to 65% narrower than HSE06's, which may itself be too wide."]}, "run_times": {"this_property": ["Our DFT code, r²SCAN+rVV10 single point with electric field gradients (9 atoms, 192 k-points): 8 s on 16 vCPUs (Intel Xeon).", "Our DFT code, r²SCAN+rVV10 single point (9 atoms, 192 k-points): 12 s on 16 vCPUs (Intel Xeon).", "Together these used 5.3 vCPU-minutes."]}}